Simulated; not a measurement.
{"title": "Co-reactant's ligand exchange, on amorphous InGaZnO₄ with 6.9 OH per nm²: first ZnCl₂ binds at O–H and loses Cl as HCl; and in this step H₂O replaces the grafted group's Cl with OH, releasing HCl", "sort": "co-reactant's ligand exchange", "process": "Steps of this sort occur in a co-reactant's half-cycle of atomic layer deposition. These molecules and this surface are one of many combinations that were calculated for comparison, and need not be a working process.", "equation": "O–ZnCl* + H₂O → O–Zn(OH)* + HCl", "notation": "A star marks what is bound to the surface. The atoms before a grafted atom count the surface's hydrogens that its ligands have taken, and it may be bonded to more.", "surface": "amorphous InGaZnO₄ with 6.9 OH per nm², carrying the product of O–H* + ZnCl₂ → O–ZnCl* + HCl. Its Zn atom is bonded to one O and one OH of the face's own", "molecules": ["ZnCl₂, zinc dichloride", "H₂O, water", "HCl, hydrogen chloride"], "series": [{"series": "on several surfaces: first ZnCl₂ binds at X–H and loses Cl as HCl; and in this step H₂O replaces the grafted group's Cl with OH, releasing HCl", "what_changes": "the surface", "here": "amorphous InGaZnO₄ with 6.9 OH per nm²"}, {"series": "on amorphous InGaZnO₄ with 6.9 OH per nm²: first ZnL₂ binds at O–H and loses L as HL; and in this step H₂O replaces the grafted group's L with OH, releasing HL", "what_changes": "the ligand L", "here": "Cl"}], "method": {"slab": "The slab was cut from a glass that the learned potential PET-MAD-S 1.6 quenched from the melt, and that r²SCAN+rVV10 relaxed to zero stress. Its lower part is held, and carries three split water molecules. That potential placed the water, and annealed the slab, and r²SCAN+rVV10 then chose among several forms. This is one patch of 1.2 nm² of one glass, whose sites differ from each other and from other patches'. For this record DFT relaxed all but the 49 held atoms of the slab's 106 (Ga₁₂In₁₂Zn₁₃H₁₃O₅₅Cl), in a periodic cell of 10.83 by 10.76 Å at 88° (1.16 nm²) that is 25 Å high. Any DFT that went into making the slab beforehand, as for its lattice constants, was done in our DFT code, another plane-wave PAW code.", "dft": "Plane-wave PAW DFT in VASP 6.6.1, with a cutoff of 500 eV, the Γ point alone, Gaussian smearing of 0.01 eV and a dipole correction. Each gas is one molecule in a box, at the same cutoff. The PAW datasets are VASP's Cl_h, Ga_d, H_GW, In_d, O_GW_new and Zn_GW, whose projectors are applied in real space on slabs. Structures were converged on r²SCAN+rVV10's own forces, to 0.03 eV/Å unless a doubt says otherwise, by our optimiser, in which a learned potential only chooses the next point. Each energy is then a single point from a fresh start, with its total moment held at a whole number. Where a closed shell on a slab had orbitals that polarise easily, or a narrow gap, a start with opposed moments was tried too, and a triplet if that won, if the gap was narrow or, in r²SCAN+rVV10, if one atom had filled and empty levels close together. A molecule with a small gap was tried at other total moments. Other methods began from r²SCAN+rVV10's moments, and on a slab kept an open shell's total. The lowest state is given, and that search can miss a lower one. The values in HSE06-D3(BJ), rev-vdW-DF2 and RPBE are such single points on r²SCAN+rVV10's structures, and not those methods' own minima or saddles. RPBE has no dispersion term, so can put a state that dispersion binds, as it does a large adsorbed molecule, far too high. Short launches in RPBE start each run, seed its spins, and print the charges of r²SCAN+rVV10's orbitals, which they then hold still. Their energies and forces, of which VASP can warn, aren't used.", "search": "Paths were searched with the potential PET-MAD (PET-MAD-S 1.6, learned from r²SCAN without spin), with D3(BJ) added. From 4 choices of reacting atoms it relaxed 234 poses with the bonds half made, tried to climb from 46 of them to saddles, and drove the bonds from 20 other starts, and found 18 paths, repeats included. The choices were of these sorts: at the grafted Zn, with the molecule's hydrogen going straight to the Cl; at the grafted Zn, with the molecule's proton passed on by an OH bonded to one Ga and one In; at the grafted Zn, with the molecule's proton passed on by an OH bonded to three Zn. A second learned potential made 142 further searches for saddles and relaxed 200 poses of the adsorbed gas. 6 of the lowest paths were then tried in DFT. The record gives one that runs downhill from the gas if there is one, and otherwise the lowest, preferring those without side reactions. A lower path, or another reaction altogether, may exist. Any barrier between the gas and the path's start wasn't searched for in DFT.", "zero_point_terms": "They are harmonic, from the vibrations of 8 atoms at and around the reacting bonds, with all the others held. Each is for r²SCAN+rVV10's own states, and needn't suit a method whose value is between others. DFT's are from central differences of 0.03 Å, which soften the turning of an X–H, so that a free H₂'s or HF's reads up to about 200i cm⁻¹. "}, "known_errors": ["This sort of step missed our check against measurements. Against 4 measured apparent activation energies, of silanes with silica's OH and of water with Al–CH₃, with zero-point terms added, r²SCAN+rVV10 was off by 0.27 eV on average (31% of their mean size), and too low in 2. On the same structures the error was 0.26 eV (30%) in HSE06-D3(BJ), 0.28 eV (33%) in rev-vdW-DF2, 0.48 eV (56%) in RPBE. Of 5 differences over 0.3 eV between those cases, r²SCAN+rVV10 had the right sign in 3, and was off by 0.45 eV (55%) on average. One reference was measured in supercritical CO₂, and one is our slope through two measured rates. No barrier of a metal precursor, or on a nitride, was checked. As a rough test of energies, one molecule's ligand exchanges in r²SCAN+rVV10 released this share of a whole cycle's measured heat, which includes the film's condensation: 72% for Al₂O₃. These checks, and any counts of repeated searches, are from calculations in our DFT code, another code. On our DFT code's structures for 81 cases, VASP's barriers and energies differed from that code's by a mean 0.016 eV in r²SCAN+rVV10 (1.4% of their mean size), by 0.009 eV or less in HSE06-D3(BJ) and RPBE (under 1%), and by 0.031 eV in rev-vdW-DF2 (3%). In the 38 quickest of 64 cases that were repeated whole, r²SCAN+rVV10's values differed by a median 0.013 eV (1%). But three of those searches ended with another path or site, and had values up to fourfold, or 1.5 eV, apart.", "In 97 random steps of this kind, searched with one potential, a second search with twice the tries found a path more than 0.1 eV lower, or one with no barrier, in 16, where barriers averaged 0.9 eV. Three slower ones hadn't ended, and neither search can find a mechanism that wasn't among its routes.", "In our DFT code, a finer k-mesh moved barriers and reaction energies by under 0.01 eV on average (under 1%), and by 0.17 eV at most.", "Energies are electronic ones, extrapolated to no smearing, with no zero-point, thermal or entropy terms and no spin–orbit coupling. They hold for this slab and coverage, and the slab's size wasn't varied for this case."], "doubts": ["Some of these results are doubtful; see the notes after them."], "reacting_bonds": {"site_and_mechanism": "at the grafted Zn, with the molecule's hydrogen going straight to the Cl", "bonds_to_form": ["H108–Cl106", "Zn105–O107"], "bonds_to_break": ["O107–H108"], "bonds_free_to_break_or_stay": ["Zn105–Cl106"]}, "outcome": "No saddle was found. The atoms were dragged into the product's bonding, and fell out of it when they were let go. So as far as it was followed, the step needs only the rise to the products apart. The rest of the way to the gas wasn't calculated.", "values": [{"quantity": "rise with no saddle", "definition": "The energy of the products apart less that of the path's start. r²SCAN+rVV10 found no saddle on the way. The other methods didn't test for one.", "eV": {"r²SCAN+rVV10": 2.49, "HSE06-D3(BJ)": 2.58, "rev-vdW-DF2": 2.36, "RPBE": 1.92}, "agreement": "The slab's 3 methods with dispersion span 0.22 eV, or 9% of r²SCAN+rVV10's value.", "zero_point_term_to_add_eV": {"r²SCAN+rVV10": -0.15}}, {"quantity": "adsorption energy", "definition": "The energy of the path's start less that of the reactants apart. It's negative where the gas binds, before it reacts. Only places near the reacting sites were searched.", "eV": {"r²SCAN+rVV10": -1.15, "HSE06-D3(BJ)": -1.03, "rev-vdW-DF2": -0.97, "RPBE": -0.45}, "agreement": "The slab's 3 methods with dispersion agree on the sign, and span 0.18 eV, or 16% of r²SCAN+rVV10's value. RPBE, without dispersion, has the same sign as r²SCAN+rVV10.", "zero_point_term_to_add_eV": {"r²SCAN+rVV10": 0.11}}, {"quantity": "reaction energy", "definition": "The energy of the products apart less that of the reactants apart. It's negative where the step releases energy. The surface after was relaxed from this path's end, and may not be in its lowest form.", "eV": {"r²SCAN+rVV10": 1.33, "HSE06-D3(BJ)": 1.54, "rev-vdW-DF2": 1.39, "RPBE": 1.48}, "agreement": "The slab's 3 methods with dispersion agree on the sign, and span 0.21 eV, or 16% of r²SCAN+rVV10's value. RPBE, without dispersion, has the same sign as r²SCAN+rVV10.", "zero_point_term_to_add_eV": {"r²SCAN+rVV10": -0.04}}, {"quantity": "reaction energy to the lowest product found", "definition": "The same equation's energy, to the lowest product of a separate search over sites and conformers, which a learned potential proposed and DFT relaxed. No path to that product was calculated. This case's series take this value. Its route or site, before it relaxed: at the grafted Zn, with the molecule's proton passed on by an OH bonded to three Zn. In it O61 is bonded to H108, Zn105, Zn60 and Zn75; Zn105 is bonded to O107, O103 and O61; O107 is bonded to H109 and Zn105; H108 is bonded to O61.", "eV": {"r²SCAN+rVV10": 0.83, "HSE06-D3(BJ)": 0.93, "rev-vdW-DF2": 0.74, "RPBE": 0.76}, "agreement": "The slab's 3 methods with dispersion agree on the sign, and span 0.19 eV, or 23% of r²SCAN+rVV10's value. RPBE, without dispersion, has the same sign as r²SCAN+rVV10."}], "notes": ["HSE06-D3(BJ)'s exact exchange is on VASP's coarser grid (PRECFOCK = Fast). "], "states": {"about": "All of these are r²SCAN+rVV10's, unless a key names another method. An atom's number is its place in the cell, and a bonded neighbour is any atom within about 1.3 times the sum of the covalent radii, which at a saddle can be a mere contact. Energies count from the surface before the step, with any arriving gas far away. Stiff vibrations are the harmonic ones above 1300 cm⁻¹, of the atoms around the reacting bonds alone. A slab's gap and edges are those of the whole thin slab at its k-points, surface states and underside included, so they aren't the material's own. Where a molecule has no bound empty level, its LUMO is a state of its box. The dipole is the whole cell's, and is positive where its positive end is on top. Bader's charges are from VASP's smooth valence density, in basins that critic2 found, and in tests lay up to 0.23 e from those of our DFT code (about 6% of Si's, and 10% of H's). ", "in_order": [{"state": "the surface before the step", "is": "a minimum", "lengths_Å": {"Zn105–Cl106": 2.17}, "stiff_vibrations_per_cm": [3115], "bonded_neighbours_Å": {"Zn105": "O103 1.85, O61 1.92, Cl106 2.17", "Cl106": "Zn105 2.17"}, "bader_charges_e": {"Zn105": 1.2, "Cl106": -0.63}, "gap_eV": {"r²SCAN+rVV10": 1.83, "HSE06-D3(BJ)": 2.95}, "band_edges_from_the_vacuum_eV": {"r²SCAN+rVV10": {"highest_filled": -6.32, "lowest_empty": -4.49}, "HSE06-D3(BJ)": {"highest_filled": -7.12, "lowest_empty": -4.18}}, "dipole_e_Å": -0.66}, {"state": "the arriving gas", "is": "a molecule of H₂O", "lengths_Å": {"O107–H108": 0.96}, "stiff_vibrations_per_cm": [1629, 3778, 3882], "bonded_neighbours_Å": {"O107": "H108 0.96, H109 0.96", "H108": "O107 0.96"}, "bader_charges_e": {"O107": -1.25, "H108": 0.62}, "homo_lumo_gap_eV": {"r²SCAN+rVV10": 7.19, "HSE06-D3(BJ)": 7.95}}, {"state": "the path's start", "is": "a minimum", "energy_eV": -1.15, "lengths_Å": {"H108–Cl106": 3.16, "Zn105–O107": 2.04, "O107–H108": 0.96, "Zn105–Cl106": 2.24}, "stiff_vibrations_per_cm": [1619, 2784, 3197, 3792], "bonded_neighbours_Å": {"Zn105": "O103 1.91, O61 1.96, O107 2.04, Cl106 2.24", "Cl106": "Zn105 2.24", "O107": "H108 0.96, H109 1.02, Zn105 2.04", "H108": "O107 0.96"}, "bader_charges_e": {"Zn105": 1.26, "Cl106": -0.68, "O107": -1.3, "H108": 0.65, "sum over the atoms from the gas": 0.03}, "gap_eV": {"r²SCAN+rVV10": 1.83, "HSE06-D3(BJ)": 2.95}, "dipole_e_Å": -0.47}, {"state": "the path's end", "is": "no minimum, but the point to which the atoms were dragged", "energy_eV": 1.21, "lengths_Å": {"H108–Cl106": 1.28, "Zn105–O107": 1.87, "O107–H108": 3.76, "Zn105–Cl106": 4.74}, "other_bonds_since_the_reactants": "Zn73–O107 formed"}, {"state": "the surface after the step", "is": "a minimum", "lengths_Å": {"Zn105–O107": 1.87}, "stiff_vibrations_per_cm": [3199, 3755], "bonded_neighbours_Å": {"Zn105": "O103 1.83, O107 1.87, O61 1.92", "O107": "H109 0.97, Zn105 1.87, Zn73 2.14"}, "bader_charges_e": {"Zn105": 1.24, "O107": -1.23}, "gap_eV": {"r²SCAN+rVV10": 1.86, "HSE06-D3(BJ)": 2.97}, "band_edges_from_the_vacuum_eV": {"r²SCAN+rVV10": {"highest_filled": -5.88, "lowest_empty": -4.02}, "HSE06-D3(BJ)": {"highest_filled": -6.68, "lowest_empty": -3.71}}, "dipole_e_Å": -0.36, "other_bonds_since_the_reactants": "Zn73–O107 formed"}, {"state": "the leaving gas", "is": "a molecule of HCl", "lengths_Å": {"H108–Cl106": 1.28}, "stiff_vibrations_per_cm": [2970], "bonded_neighbours_Å": {"Cl106": "H108 1.28", "H108": "Cl106 1.28"}, "bader_charges_e": {"Cl106": -0.29, "H108": 0.29}, "homo_lumo_gap_eV": {"r²SCAN+rVV10": 7.8, "HSE06-D3(BJ)": 8.31}}]}, "structures": {"about": "Positions in Å of the reacting groups and the atoms that hold them, with the vacuum along +z. The slab is periodic in its plane, so two bonded atoms may be printed a cell apart. The minima and saddles are r²SCAN+rVV10's.", "the path's start": "O61 3.26 8.92 15.85; Zn73 -0.64 8.46 16.32; O103 1.52 6.51 15.02; Zn105 2.76 7.08 16.35; Cl106 4.62 5.96 16.89; O107 1.76 7.18 18.12; H108 2.12 6.52 18.73; H109 0.81 6.90 17.88", "the surface after the step": "O61 3.39 8.99 15.78; Zn73 -0.54 8.53 16.69; O103 1.50 6.48 15.02; Zn105 2.10 7.65 16.29; O107 1.29 8.41 17.79; H109 0.95 7.71 18.35"}, "notes_on_the_results": {"doubts": ["Another proposed path, which might be lower, came to nothing in DFT. It reacted in another way first.", "This path's product lies 0.5 eV above the lowest that was found in r²SCAN+rVV10, so the rise to it is this path's alone, and the step's may be far lower."]}, "run_times": ["search for the lowest product with the learned potential PET-MAD and D3(BJ), 2 runs (108 to 109 atoms): 480 to 496 s each on 16 vCPUs (AMD EPYC).", "first guesses at the step's saddles with the learned potential PET-MAD and D3(BJ), 2 runs (108 to 109 atoms): 320 to 430 s each on 16 vCPUs (AMD EPYC).", "relaxations with a learned potential, and not DFT, 3 runs (106 to 109 atoms): 21 to 47 s each on one shared H100.", "checks of the proposed structures with the learned potential PET-MAD and D3(BJ), 3 runs (108 to 109 atoms): 34 to 365 s each on 8 vCPUs (AMD EPYC, Intel Xeon).", "r²SCAN+rVV10 relaxation in VASP, with the learned potential PET-MAD choosing the steps, 15 runs (105 to 109 atoms): 744 to 5,262 s each on 32 vCPUs (AMD EPYC, Intel Xeon).", "r²SCAN+rVV10 single point in VASP, after a rough start in RPBE, 17 runs (105 to 109 atoms): 516 to 1,275 s each on 32 vCPUs (AMD EPYC, Intel Xeon).", "r²SCAN+rVV10 relaxation of a molecule in VASP, with the learned potential PET-MAD choosing the steps, 3 runs (2 to 3 atoms): 53 to 257 s each on 8 vCPUs (AMD EPYC, Intel Xeon).", "r²SCAN+rVV10 single point of a molecule in VASP, after a rough start in RPBE, 3 runs (2 to 3 atoms): 86 to 195 s each on 8 vCPUs (AMD EPYC, Intel Xeon).", "search for the step's paths with the learned potential PET-MAD and D3(BJ) (109 atoms): 9,782 s on 16 vCPUs (AMD EPYC).", "searches for saddles and their ends with a learned potential, and not DFT, 3 runs (109 atoms): 21 to 359 s each on one shared H100.", "turning groups about their bonds, with no energies: 3 s on 4 vCPUs (AMD EPYC).", "r²SCAN+rVV10 search for saddles and their ends in VASP, with the learned potential PET-MAD choosing the steps (109 atoms): 51,494 s on 32 vCPUs (AMD EPYC).", "rev-vdW-DF2 single point in VASP, after a rough start in RPBE, 4 runs (106 to 109 atoms): 766 to 1,133 s each on 16 vCPUs (AMD EPYC, Intel Xeon).", "RPBE single point in VASP, after a rough start in RPBE, 4 runs (106 to 109 atoms): 322 to 725 s each on 16 vCPUs (AMD EPYC, Intel Xeon).", "HSE06-D3(BJ) single point in VASP, after a rough start in RPBE, 4 runs (106 to 109 atoms): 723 to 2,390 s each on 32 vCPUs (AMD EPYC, Intel Xeon).", "rev-vdW-DF2 single point of a molecule in VASP, after a rough start in RPBE, 2 runs (2 to 3 atoms): 31 to 39 s each on 8 vCPUs (AMD EPYC).", "RPBE single point of a molecule in VASP, after a rough start in RPBE, 2 runs (2 to 3 atoms): 17 to 18 s each on 8 vCPUs (AMD EPYC).", "HSE06-D3(BJ) single point of a molecule in VASP, after a rough start in RPBE, 2 runs (2 to 3 atoms): 25 to 27 s each on 8 vCPUs (AMD EPYC).", "r²SCAN+rVV10 force constants by finite differences in VASP, 3 runs (106 to 109 atoms): 4,408 to 8,801 s each on 32 vCPUs (AMD EPYC, Intel Xeon).", "r²SCAN+rVV10 force constants by finite differences in VASP, 2 runs (2 to 3 atoms): 340 to 363 s each on 8 vCPUs (AMD EPYC)."]}